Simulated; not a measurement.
{"formula": "LiMnBr3", "space_group": "P2_1/m", "property": "magnetocrystalline anisotropy and orbital moments", "method": {"name": "r²SCAN with spin–orbit coupling, in the projected form, by second variation", "program": "dft", "known_error": "On insulators with first-row d³ or high-spin d⁵ ions in our tests, it missed the measured anisotropy by up to 0.35 meV per magnetic atom. On eight of those in the DFT code, second variation missed by up to 0.13 meV, which was half of that crystal's measured value, and gave the wrong sign for one with a tiny anisotropy. r²SCAN has no unique form for spins that can tilt. On 60 random magnets with small cells, in the DFT code but with older PAW data and coarser k-meshes, the spin–orbit part in its multicollinear form, which we trust less, differed from the projected form's by a median of 21%, and had the other sign for 6. In the projected form, second variation came within 10% of self-consistent runs for 56 of the 58 of those that had both."}, "notes": ["The anisotropy is for 0 K, and includes the dipolar energy. We haven't tested the orbital moments against measurements.", "An element's sites are numbered as they come in the structure.", "The remaining notes are on the crystal's structure and ground state.", "In our tests on five chlorides and bromides, the gap in r²SCAN with a U was up to 1.5 eV too narrow.", "r²SCAN+U+rVV10 can choose the wrong magnetic order, or give one to a crystal that really has none."], "caution": "The crystal's structure or ground state is in some doubt; see the notes after the results.", "structure": {"cell": {"a": 6.812, "b": 3.917, "c": 9.41, "beta": 90.28}, "sites": [["Li", "2e", -0.0775, 0.25, 0.2826], ["Mn", "2e", 0.5856, 0.25, 0.6895], ["Br", "2e", 0.2647, 0.25, 0.4996], ["Br", "2e", 0.5814, 0.25, 0.1712], ["Br", "2e", 0.9104, 0.25, 0.8271]], "relaxed_in": "r²SCAN+U+rVV10 (U = 1.7 eV on Mn)", "starting_structure": "a calculated one from the Alexandria database"}, "values": {"anisotropy_constant_MJ_per_m3": 0.13, "anisotropy_energy_meV_per_magnetic_atom": 0.1, "easy_axis": "[−0.55 −0.33 1]", "hard_axis": "[1 0.57 0.33]", "direction_is_clear_of_the_known_error": false, "orbital_moments_μB": {"spins along [−0.55 −0.33 1]": {"Mn": 0.014}, "spins along [−0.19 1 0]": {"Mn": 0.013}}}, "ground_state": {"method": "r²SCAN+U+rVV10", "program": "dft", "energy_above_hull_meV_per_atom": 38, "magnetic_order": "antiferromagnetic"}, "notes_on_the_results": {"notes": ["In the calculated order, spins are opposed in all of the Mn–Mn pairs at 3.92 Å and in half at 4.23 Å. The real crystal's pattern can be another.", "Spin–orbit coupling is added to the collinear state by second variation. In r²SCAN the spin moments within atomic spheres are Mn ±4.44, Br3 ±0.03 μB. This calculation leaves out the U, so its moments and gap differ from the ground state's. Without spin–orbit coupling, and on a rough k-mesh, the gap is about 3.3 eV.", "The easiest direction comes out as [−0.55 −0.33 1]. Spins along [−0.19 1 0] cost 0.102 meV per magnetic atom more, and along [1 0.57 0.33], the hardest, 0.126. The barrier between the first two is K = 0.130 MJ/m³. In our tests on insulators semilocal functionals have missed by as much as this K, so which direction is easiest is in some doubt. The order has less symmetry than the crystal, and these directions are for one of its domains.", "In meV per magnetic atom, the energy along [−0.19 1 0] less that along [−0.55 −0.33 1] is made of +0.052 from spin–orbit coupling in second variation and +0.050 from the dipolar fields between the atoms (without a sample's shape). Half the change in each element's spin–orbit energy is Li +0.000, Mn +0.028, Br +0.023. That splits what two elements cause together equally between them, and would add up to the first part if second order were exact.", "Orbital moments are means over a site's atoms, projected on orthogonalised (Löwdin) atomic orbitals, in second variation, and positive where parallel to the atom's spin.", "The dipolar part is summed over the spin density of the run without spin–orbit coupling. It leaves out each atom's field on itself, taking an atom to be all the points that lie nearest to it.", "In its projected form, r²SCAN sees the spin density only along the direction that is being tested, so a tilt of the spins away from that direction has no exchange field.", "The finest k-mesh has 192 points, with a smearing of 0.05 eV. The directions are compared by their free energies at that smearing. The PAW data and the cutoff, of 528 eV, are the defaults of the DFT code.", "The remaining notes are on the crystal's structure and ground state.", "The crystal's relaxation moved far from the starting structure."]}, "run_times": {"this_property": ["r²SCAN single point (20 atoms, 24 k-points, spin-polarised): 17 s on 4 vCPUs (Intel Xeon).", "NumPy and SciPy, dipolar sum over the spin density: 11 s on 4 vCPUs (Intel Xeon).", "r²SCAN single point with force-theorem magnetic anisotropy, continued from the converged state, 2 runs (20 atoms, 24 k-points, spin-polarised): 96 s and 3.9 min (192-point k-mesh for the non-self-consistent bands) on 4 vCPUs (Intel Xeon).", "Together these used 24 vCPU-minutes."]}}